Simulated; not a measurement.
{"formula": "LuNi2B2C", "space_group": "I4/mmm", "property": "sound speeds, the Debye temperature, and rough estimates of the thermal conductivity", "method": {"name": "Christoffel's equation for sound, starting from the crystal as relaxed in BEEF-vdW", "program": "VASP 6.6.1", "run_in": "BEEF-vdW", "by_quantity": ["Debye temperature, longitudinal speed of sound, transverse speed of sound: BEEF-vdW, from the elastic constants"], "in_general": "The elastic constants, from strained cells in the ground state's own method, give the speeds and the Debye temperature. Cahill's model gives the conductivity of a glass, and Slack's formula a rough one for the crystal, with no scattering calculated and the anharmonicity guessed from Poisson's ratio. In our test on 51 measured crystals, with r²SCAN's elastic constants, Slack's was typically off by a factor of 2.6, either way. The ground state's own program gives the stresses. Our own scripts fit the elastic constants to them, and apply the published formulas."}, "structure": {"cell": {"a": 3.485, "c": 10.584}, "sites": [["Lu", "2a", 0, 0, 0], ["Ni", "4d", 0, 0.5, 0.25], ["B", "4e", 0, 0, 0.3595], ["C", "2b", 0, 0, 0.5]], "relaxed_in": "BEEF-vdW", "starting_structure": "a calculated one from the Materials Project"}, "values": {"longitudinal_sound_speed_of_a_polycrystal_in_km/s": 5.74, "shear_sound_speed_of_a_polycrystal_in_km/s": 2.92, "Debye_mean_of_the_sound_speeds_in_km/s": 3.23, "highest_sound_speed_in_any_direction_in_km/s": 6.41, "lowest_sound_speed_in_any_direction_in_km/s": 2.51, "acoustic_impedance_of_a_polycrystal_in_MRayl": 48.4, "Debye_temperature_from_the_elastic_constants_in_K": 436, "least_lattice_thermal_conductivity_at_300_K_by_Cahill's_model_in_W/(m_K)": 1.13, "lattice_thermal_conductivity_at_300_K_by_Slack's_formula_in_W/(m_K)": null}, "notes_on_the_results": {"notes": ["Sound, from the elastic constants by VASP's BEEF-vdW: in a polycrystal 5.74 km/s lengthwise and 2.92 in shear, from a bulk modulus of 182 GPa, a shear modulus of 71.9 GPa and a density of 8.42 g/cm³. Its acoustic impedance is 48.4 MRayl.", "The three waves' speeds in km/s are 5.62, 4.02 and 2.51 along a; 5.94, 2.51 and 2.51 along c. Over all directions they range from 2.51 to 6.41.", "Debye temperature: 436 K, from a mean speed of 3.23 km/s, which is over the single crystal's directions and weights the slowest waves most.", "Cahill's model gives 1.13 W/(m K) at 300 K for the conductivity that its lattice would have as a glass, which is roughly the least that it could have.", "In BEEF-vdW it is a metal, whose electrons carry and scatter heat, so Slack's estimate is left out."]}, "run_times": {"this_calculation": ["The learned potential PET-OMat, finite-difference Hessian to precondition DFT's relaxation, 4 runs (6 atoms): 8 s each on 4 vCPUs (Intel Xeon), summing to 32 s.", "VASP, BEEF-vdW relaxation in a fixed cell for the elastic constants, 4 runs (6 atoms, 19×19×19 k-mesh, 3 steps): 15 to 71 min each on 16 vCPUs, summing to 2.4 h.", "Together these used 39 vCPU-hours."]}}